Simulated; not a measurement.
{"subject": "Diffusion of Ca along the Σ3 (112)[1-10] symmetric tilt boundary of Mo (bcc)", "series": ["Solutes and the host's own atoms diffusing along the Σ3 (112)[1-10] symmetric tilt boundary of Mo (bcc), in which the moving element changes", "Diffusion of Ca along grain boundaries of Mo (bcc), in which the boundary changes", "Diffusion of Ca along the Σ3 (112)[1-10] symmetric tilt boundary of metals, in which the host changes"], "method": "Plane-wave PAW r²SCAN, at a cutoff of 450 eV, with no spin–orbit coupling, zero-point energy, tunnelling or entropy. The periodic cell has 120 sites and one defect, 8.9 Å from its images. Its size is fixed, as are the atoms at its second boundary, 12.9 Å away. The perfect crystal's cell has 128 sites, and meshes that are about as dense. A learned potential proposed the defect's forms and the hops between them, some of several atoms at once, within about 4.5 Å of the boundary. An optimiser of ours then relaxed on r²SCAN's forces the forms that might be lowest, and the forms and saddles of the lowest routes, aiming at 0.03 eV/Å, on 6 k-points and with a Gaussian smearing of 0.25 eV. Those runs had no spin. It passed by those of the host's hops that the potential, corrected by the case's DFT results, put about 0.3 eV or more under their route's top. Hops in which atoms pass from site to site in a ring round the cell were left out. Each relaxed hop was traced from end to end, in steps that move no atom by more than about 1 Å, so a short one may have no points but its ends and its top. No frequencies were calculated. Each energy is a single point on 30 k-points, with a search for lower electronic states, extrapolated from a smearing of 0.15 eV. There the program solves a few k-points and interpolates to the rest, and the search's trials take a coarser mesh. The other methods are such single points on r²SCAN's deciding structures, on 30 k-points, scaled to their own volume of Mo: PBEsol (300 eV, lengths × 0.9932) and RPBE (300 eV, lengths × 1.008). Lengths, charges and moments are r²SCAN's. A route is a chain of hops that carries Ca on without end, at least partly along the named direction, and its migration barrier is its highest point over that defect's lowest form. A guest and its vacancy or extra atom travel together, within about half the cell's width, so routes on which they part are left out. Each activation energy counts from the lowest state in its own cell, so where the boundary binds the mover it can have a higher one than the crystal and still carry more. An activation energy adds the cost of forming that defect from the lowest state of Ca in the same cell, with the host's atoms taken from or given to the perfect crystal.", "known_errors": "In random cases without a gap, a second search, twice as hard and on another potential, changed the easiest direction's value by 0.03 eV on average (2% of the mean value), and by over 0.1 eV in 4 of 32, and the other direction's by 0.02 eV on average (1% of the mean value), and by over 0.1 eV in 3 of 32. In tests, mostly of metals' grain boundaries, a new search in a cell of about twice the area changed the easiest direction's value by 0.15 eV on average (8% of the mean value), and by over 0.1 eV in 7 of 12, and the other direction's by 0.13 eV on average (6% of the mean value), and by over 0.1 eV in 3 of 11. One ordered boundary or interface at 0 K isn't a real one, which is more disordered and has many routes.", "lab_check": "This sort missed its lab check, of activation energies in metals. Differences between guests in one metal were off by 0.41 eV, or 148% of their measured size. Differences between metals' self-diffusion were off by 0.50 eV, or 54% of their measured size. Most guests' measurements are of the triple product, which includes segregation, and were compared with the route's top over the guest in the perfect crystal. The median of three of our higher-energy boundaries stood for a polycrystal. Each was taken in its easiest direction, though a real polycrystal needs the harder ones too.", "clean_boundary": {"method": "r²SCAN", "crystal": "bcc", "sigma": 3, "disorientation_deg": 60.0, "energy_J_m2": 0.627, "excess_volume_A": 0.07, "work_of_separation_J_m2": 5.64, "roomiest_hole_radius_A": 1.95, "roomiest_hole_radius_in_the_bulk_A": 1.76, "repeat_in_coincidence_cells": 1, "found_by": "A search of 3,682 trials on interatomic potentials, ranked by the learned PET-MAD, varied the grains' slide, the boundary's number of atoms and its repeat, at the crystal's composition. r²SCAN relaxed the lowest candidates, and this is the lowest of those that ended soundly, or the simplest that ties with it."}, "in_the_perfect_crystal": [{"defect": "Ca on a site", "searched": {"PET-MAD": {"starts": 5, "forms": 1}, "r²SCAN": {"forms": 1}}, "forms": [{"form": "A", "Ca": {"neighbours_A": {"Mo": [2.81, 2.81, 2.81, 2.81, 2.81, 2.81, 2.81, 2.81, 3.17, 3.17, 3.17, 3.17, 3.17, 3.17]}, "next_atom_beyond_those_A": 4.47, "Voronoi_volume_A3": 16.8, "from_the_nearest_Mo_site_A": 0.0, "Bader_charge_e": 1.05}, "over_the_lowest_form_eV": {"r²SCAN": 0.0}}], "lowest_form_over_the_lowest_state_of_Ca_here_eV": {"r²SCAN": 0.0, "PBEsol": 0.0, "RPBE": 0.0}}, {"defect": "Ca in place of Mo, with one Mo vacancy", "searched": {"PET-MAD": {"starts": 25, "forms": 6, "paths": 15}, "r²SCAN": {"forms": 2, "paths": 2}}, "forms": [{"form": "A", "Ca": {"neighbours_A": {"Mo": [2.76, 2.76, 2.76, 2.97, 2.97, 2.97, 2.99, 2.99, 3.0, 3.2, 3.42, 3.42, 3.42]}, "next_atom_beyond_those_A": 4.02, "Voronoi_volume_A3": 19.8, "from_the_nearest_Mo_site_A": 0.49, "Bader_charge_e": 1.12}, "emptiest_Mo_site_before_it_was_emptied": {"neighbours_A": {"Mo": [2.73, 2.73, 2.73, 2.73, 2.73, 2.73, 2.73, 2.73, 3.15, 3.15, 3.15, 3.15, 3.15, 3.15]}, "next_atom_beyond_those_A": 4.46, "Voronoi_volume_A3": 15.6}, "nearest_atom_to_that_site_now_A": 2.24, "Ca_to_that_A": 2.24, "over_the_lowest_form_eV": {"r²SCAN": 0.0}}, {"form": "B", "Ca": {"neighbours_A": {"Mo": [2.81, 2.81, 2.81, 2.81, 2.81, 2.81, 2.82, 2.82, 3.16, 3.16, 3.16, 3.16, 3.18, 3.18]}, "next_atom_beyond_those_A": 4.45, "Voronoi_volume_A3": 16.8, "from_the_nearest_Mo_site_A": 0.02, "Bader_charge_e": 1.05}, "emptiest_Mo_site_before_it_was_emptied": {"neighbours_A": {"Mo": [2.73, 2.73, 2.73, 2.73, 2.73, 2.73, 2.73, 2.73, 3.15, 3.15, 3.15, 3.15, 3.15, 3.15]}, "next_atom_beyond_those_A": 4.46, "Voronoi_volume_A3": 15.6}, "nearest_atom_to_that_site_now_A": 2.66, "Ca_to_that_A": 4.44, "over_the_lowest_form_eV": {"r²SCAN": 0.66}}], "lowest_form_over_the_lowest_state_of_Ca_here_eV": {"r²SCAN": 2.42, "PBEsol": 2.42, "RPBE": 2.16}, "main_hops": [{"hop": 1, "between_forms": ["A", "A"], "atoms_that_move_A": [["Ca", 1.75]], "Ca_at_the_top": {"neighbours_A": {"Mo": [2.78, 2.78, 2.78, 2.78, 2.79, 2.79]}, "next_atom_beyond_those_A": 3.4, "Voronoi_volume_A3": 20.9, "Bader_charge_e": 1.13}, "top_over_its_two_ends_eV": {"r²SCAN": [0.24, 0.24]}, "top_over_the_lowest_form_eV": {"r²SCAN": 0.24}}, {"hop": 2, "between_forms": ["A", "B"], "atoms_that_move_A": [["Mo", 2.62]], "Mo_at_the_top": {"neighbours_A": {"Mo": [2.61, 2.69, 2.69, 2.72, 2.72, 2.8, 3.13, 3.14], "Ca": [3.08]}, "next_atom_beyond_those_A": 3.62, "Voronoi_volume_A3": 19.2, "Bader_charge_e": 0.02}, "top_over_its_two_ends_eV": {"r²SCAN": [1.67, 1.01]}, "top_over_the_lowest_form_eV": {"r²SCAN": 1.67}}], "lowest_route_in_any_direction": {"hops_in_a_repeat": 7, "repeat_A": 2.74, "highest_hop": 2, "migration_barrier_eV": {"r²SCAN": 1.67, "PBEsol": 1.55, "RPBE": 1.51}}}, {"defect": "Ca as an interstitial, or on a site beside an interstitial Mo atom", "not_calculated": "The learned potential put this defect's forms, and any routes that it found, over 1 eV above another's."}], "at_the_boundary": [{"defect": "Ca on a site", "searched": {"PET-MAD": {"starts": 20, "forms": 4}, "r²SCAN": {"forms": 3}}, "forms": [{"form": "A", "Ca": {"height_A": 1.26, "neighbours_A": {"Mo": [2.74, 2.8, 2.82, 2.82, 2.88, 2.88, 2.89, 2.89, 3.13, 3.13, 3.18, 3.22, 3.22]}, "next_atom_beyond_those_A": 3.69, "Voronoi_volume_A3": 17.4, "from_the_nearest_Mo_site_A": 0.12, "Bader_charge_e": 1.07}, "over_the_lowest_form_eV": {"r²SCAN": 0.0}}, {"form": "B", "Ca": {"height_A": 0.0, "neighbours_A": {"Mo": [2.83, 2.83, 2.83, 2.86, 2.86, 2.86, 2.86, 2.87, 3.18, 3.18, 3.18, 3.18, 3.23, 3.23]}, "next_atom_beyond_those_A": 4.46, "Voronoi_volume_A3": 17.5, "from_the_nearest_Mo_site_A": 0.04, "Bader_charge_e": 1.08}, "over_the_lowest_form_eV": {"r²SCAN": 0.05}}], "lowest_form_over_the_lowest_state_of_Ca_here_eV": {"r²SCAN": 0.0, "PBEsol": 0.0, "RPBE": 0.0}}, {"defect": "Ca in place of Mo, with one Mo vacancy", "searched": {"PET-MAD": {"starts": 111, "forms": 89, "paths": 327}, "r²SCAN": {"forms": 12, "paths": 6, "further_tops_looked_at": 7}}, "forms": [{"form": "A", "Ca": {"height_A": 0.55, "neighbours_A": {"Mo": [2.74, 2.74, 2.92, 2.95, 3.0, 3.0, 3.16, 3.16, 3.32, 3.35]}, "next_atom_beyond_those_A": 3.44, "Voronoi_volume_A3": 21.3, "from_the_nearest_Mo_site_A": 0.81, "Bader_charge_e": 1.17}, "emptiest_Mo_site_before_it_was_emptied": {"height_A": 1.36, "neighbours_A": {"Mo": [2.69, 2.71, 2.71, 2.72, 2.73, 2.73, 2.77, 2.77, 3.13, 3.14, 3.14, 3.17, 3.17]}, "next_atom_beyond_those_A": 3.85, "Voronoi_volume_A3": 15.9}, "nearest_atom_to_that_site_now_A": 1.9, "Ca_to_that_A": 1.9, "over_the_lowest_form_eV": {"r²SCAN": 0.0}}, {"form": "B", "Ca": {"height_A": 1.28, "neighbours_A": {"Mo": [2.74, 2.75, 2.77, 2.94, 2.95, 2.95, 3.06, 3.1, 3.1, 3.31, 3.35]}, "next_atom_beyond_those_A": 3.57, "Voronoi_volume_A3": 20.2, "from_the_nearest_Mo_site_A": 0.67, "Bader_charge_e": 1.12}, "emptiest_Mo_site_before_it_was_emptied": {"height_A": 1.36, "neighbours_A": {"Mo": [2.69, 2.71, 2.71, 2.72, 2.73, 2.73, 2.77, 2.77, 3.13, 3.14, 3.14, 3.17, 3.17]}, "next_atom_beyond_those_A": 3.85, "Voronoi_volume_A3": 15.9}, "nearest_atom_to_that_site_now_A": 2.06, "Ca_to_that_A": 2.06, "over_the_lowest_form_eV": {"r²SCAN": 0.34}}, {"form": "C", "Ca": {"height_A": 2.58, "neighbours_A": {"Mo": [2.72, 2.72, 2.77, 2.98, 2.99, 2.99, 3.0, 3.01, 3.01, 3.24, 3.45, 3.45, 3.48]}, "next_atom_beyond_those_A": 3.94, "Voronoi_volume_A3": 19.9, "from_the_nearest_Mo_site_A": 0.53, "Bader_charge_e": 1.12}, "emptiest_Mo_site_before_it_was_emptied": {"height_A": 2.61, "neighbours_A": {"Mo": [2.71, 2.71, 2.72, 2.73, 2.73, 2.73, 2.73, 2.76, 3.14, 3.14, 3.14, 3.14, 3.15, 3.19]}, "next_atom_beyond_those_A": 4.44, "Voronoi_volume_A3": 15.6}, "nearest_atom_to_that_site_now_A": 2.2, "Ca_to_that_A": 2.2, "over_the_lowest_form_eV": {"r²SCAN": 1.08}}, {"form": "D", "Ca": {"height_A": 1.24, "neighbours_A": {"Mo": [2.71, 2.79, 2.81, 2.81, 2.88, 2.9, 2.91, 2.91, 3.11, 3.11, 3.16, 3.23, 3.23]}, "next_atom_beyond_those_A": 3.58, "Voronoi_volume_A3": 17.4, "from_the_nearest_Mo_site_A": 0.18, "Bader_charge_e": 1.06}, "emptiest_Mo_site_before_it_was_emptied": {"height_A": 1.36, "neighbours_A": {"Mo": [2.69, 2.71, 2.71, 2.72, 2.73, 2.73, 2.77, 2.77, 3.13, 3.14, 3.14, 3.17, 3.17]}, "next_atom_beyond_those_A": 3.85, "Voronoi_volume_A3": 15.9}, "nearest_atom_to_that_site_now_A": 2.56, "Ca_to_that_A": 3.87, "over_the_lowest_form_eV": {"r²SCAN": 1.31}}, {"form": "E", "Ca": {"height_A": 2.57, "neighbours_A": {"Mo": [2.78, 2.81, 2.81, 2.82, 2.82, 2.83, 2.83, 2.83, 3.16, 3.16, 3.16, 3.17, 3.2, 3.2]}, "next_atom_beyond_those_A": 4.41, "Voronoi_volume_A3": 16.9, "from_the_nearest_Mo_site_A": 0.05, "Bader_charge_e": 1.06}, "emptiest_Mo_site_before_it_was_emptied": {"height_A": 1.36, "neighbours_A": {"Mo": [2.69, 2.71, 2.71, 2.72, 2.73, 2.73, 2.77, 2.77, 3.13, 3.14, 3.14, 3.17, 3.17]}, "next_atom_beyond_those_A": 3.85, "Voronoi_volume_A3": 15.9}, "nearest_atom_to_that_site_now_A": 2.59, "Ca_to_that_A": 4.4, "over_the_lowest_form_eV": {"r²SCAN": 1.45}}], "lowest_form_over_the_lowest_state_of_Ca_here_eV": {"r²SCAN": 1.58, "PBEsol": 1.57, "RPBE": 1.34}, "main_hops": [{"hop": 1, "between_forms": ["C", "E"], "atoms_that_move_A": [["Mo", 2.56]], "Mo_at_the_top": {"height_A": 2.13, "neighbours_A": {"Mo": [2.58, 2.72, 2.73, 2.73, 2.76, 2.79, 3.05, 3.14], "Ca": [3.08]}, "next_atom_beyond_those_A": 3.52, "Voronoi_volume_A3": 19.0, "Bader_charge_e": -0.01}, "top_over_its_two_ends_eV": {"r²SCAN": [1.19, 0.82]}, "top_over_the_lowest_form_eV": {"r²SCAN": 2.28}}, {"hop": 2, "between_forms": ["B", "D"], "atoms_that_move_A": [["Mo", 2.6], ["Ca", 2.2]], "Ca_at_the_top": {"height_A": 1.29, "neighbours_A": {"Mo": [2.75, 2.8, 2.8, 2.81, 2.86, 2.93, 2.93, 2.99, 3.11, 3.11, 3.14, 3.2, 3.21]}, "next_atom_beyond_those_A": 3.61, "Voronoi_volume_A3": 17.6, "Bader_charge_e": 1.08}, "top_over_its_two_ends_eV": {"r²SCAN": [2.03, 1.07]}, "top_over_the_lowest_form_eV": {"r²SCAN": 2.38}}], "lowest_route_along_[1-10]": {"hops_in_a_repeat": 12, "repeat_A": {"[1-10]": 4.46, "[11-1]": 0.0}, "highest_hop": 1, "migration_barrier_eV": {"r²SCAN": 2.28, "PBEsol": 2.18, "RPBE": 2.13}}, "lowest_route_along_[11-1]": {"hops_in_a_repeat": 4, "repeat_A": {"[1-10]": 0.0, "[11-1]": 2.73}, "highest_hop": 2, "migration_barrier_eV": {"r²SCAN": 2.38, "PBEsol": 2.25, "RPBE": 2.21}}}, {"defect": "Ca as an interstitial, or on a site beside an interstitial Mo atom", "not_calculated": "The learned potential put this defect's forms, and any routes that it found, over 1 eV above another's."}], "result": {"in the perfect crystal": {"carried_in_r²SCAN_by": "Ca in place of Mo, with one Mo vacancy", "activation_energy_eV": {"r²SCAN": 4.1, "PBEsol": 3.98, "RPBE": 3.67}}, "along [1-10]": {"carried_in_r²SCAN_by": "Ca in place of Mo, with one Mo vacancy", "activation_energy_eV": {"r²SCAN": 3.85, "PBEsol": 3.75, "RPBE": 3.47}}, "along [11-1]": {"carried_in_r²SCAN_by": "Ca in place of Mo, with one Mo vacancy", "activation_energy_eV": {"r²SCAN": 3.95, "PBEsol": 3.82, "RPBE": 3.55}}, "segregation_energy_eV_negative_if_bound": {"r²SCAN": -0.2, "PBEsol": -0.12, "RPBE": -0.16}, "easiest_top_over_the_lowest_state_in_the_perfect_crystal_eV": {"r²SCAN": 3.65, "PBEsol": 3.63, "RPBE": 3.31}, "easiest_direction_less_the_perfect_crystal_eV": {"r²SCAN": -0.24, "PBEsol": -0.23, "RPBE": -0.2}, "agreement": "The methods agree on the sign. In r²SCAN, PBEsol and RPBE the activation energy is lower along the boundary. They span 0.04 eV, or 17% of the largest.", "with_the_segregation_energy_counted": {"about": "That difference plus the segregation energy is the change in the activation energy of the flux of Ca, while it's dilute and in equilibrium with the perfect crystal. A strongly bound one soon fills its sites, and then gains less.", "easiest_direction_less_the_perfect_crystal_eV": {"r²SCAN": -0.44, "PBEsol": -0.34, "RPBE": -0.36}, "agreement": "The methods agree on the sign. In r²SCAN, PBEsol and RPBE that flux has a lower activation energy along the boundary. They span 0.10 eV, or 23% of the largest."}, "log10_rates": {"about": "The common logarithm of (kT/h) exp(−E/kT), per second, with that activation energy as E. The prefactor is assumed, and entropies and correlation are left out, so it may be off by a few powers of ten.", "at_100_C": {"easiest direction": {"r²SCAN": -39.1, "PBEsol": -37.8, "RPBE": -34.0, "spread": 5.1}, "perfect crystal": {"r²SCAN": -42.5, "PBEsol": -40.9, "RPBE": -36.7, "spread": 5.8}}, "at_400_C": {"easiest direction": {"r²SCAN": -15.7, "PBEsol": -14.9, "RPBE": -12.8, "spread": 2.9}, "perfect crystal": {"r²SCAN": -17.5, "PBEsol": -16.7, "RPBE": -14.3, "spread": 3.2}}}}, "structures": {"of": "Ca in place of Mo, with one Mo vacancy, at the boundary, relaxed in r²SCAN", "cell_A": [[8.9117, 0.0, 0.0], [4.4559, 8.186, 0.0], [0.0, 0.0, 25.8702]], "boundary_at_z_A": 12.94, "symbols": "Mo Mo Mo Mo Mo Mo Mo Mo Mo Mo Mo Mo Mo Mo Mo Mo Mo Mo Mo Mo Mo Mo Mo Mo Mo Mo Mo Mo Mo Mo Mo Mo Mo Mo Mo Mo Mo Mo Mo Mo Mo Mo Mo Mo Mo Mo Mo Mo Mo Mo Mo Mo Mo Mo Mo Mo Mo Mo Mo Mo Mo Mo Mo Mo Mo Mo Mo Mo Mo Mo Mo Mo Mo Mo Mo Mo Mo Mo Mo Mo Mo Mo Mo Mo Mo Mo Mo Mo Mo Mo Mo Mo Mo Mo Mo Mo Mo Mo Mo Mo Mo Mo Mo Mo Mo Mo Mo Mo Mo Mo Mo Mo Mo Mo Mo Mo Mo Mo Ca", "lowest_form_A": [[2.23, 0.47, 0.0], [0.0, 2.27, 1.36], [0.0, 2.27, 24.51], [6.68, 0.47, 0.0], [4.46, 2.27, 1.36], [4.46, 2.27, 24.51], [6.68, 3.2, 0.0], [4.46, 5.0, 1.36], [4.46, 5.0, 24.51], [6.68, 5.92, 0.0], [4.46, 7.73, 1.36], [4.46, 7.73, 24.51], [11.14, 3.2, 0.0], [8.91, 5.0, 1.36], [8.91, 5.0, 24.51], [11.14, 5.92, 0.0], [8.91, 7.73, 1.36], [8.91, 7.73, 24.51], [2.23, 1.37, 2.62], [-0.0, 0.45, 3.91], [2.22, 2.27, 5.18], [-0.0, 1.37, 6.48], [2.23, 0.46, 7.77], [-0.0, 2.25, 9.1], [2.24, 1.37, 10.34], [2.29, 2.33, 12.96], [2.2, 1.35, 15.52], [-0.0, 2.25, 16.78], [2.23, 0.46, 18.1], [-0.0, 1.36, 19.4], [2.22, 2.27, 20.69], [-0.0, 0.44, 21.96], [2.23, 1.37, 23.26], [6.68, 1.37, 2.62], [4.45, 0.45, 3.9], [6.68, 2.27, 5.18], [4.45, 1.37, 6.48], [6.68, 0.46, 7.77], [4.45, 2.28, 9.04], [6.66, 1.37, 10.34], [4.45, 0.47, 11.56], [6.6, 2.32, 12.95], [4.45, 0.46, 14.33], [6.7, 1.35, 15.52], [4.45, 2.28, 16.82], [6.68, 0.46, 18.1], [4.45, 1.36, 19.39], [6.68, 2.27, 20.69], [4.45, 0.45, 21.97], [6.68, 1.37, 23.26], [6.68, 4.1, 2.61], [4.45, 3.18, 3.9], [6.68, 5.01, 5.18], [4.45, 4.09, 6.48], [6.69, 3.19, 7.76], [4.45, 5.0, 9.03], [6.68, 4.09, 10.31], [4.45, 3.22, 11.57], [6.66, 4.99, 12.95], [4.45, 3.21, 14.31], [6.68, 4.08, 15.56], [4.45, 5.0, 16.83], [6.69, 3.18, 18.11], [4.45, 4.09, 19.39], [6.68, 5.0, 20.69], [4.45, 3.17, 21.97], [6.68, 4.1, 23.26], [6.68, 6.83, 2.61], [4.45, 5.9, 3.9], [6.68, 7.73, 5.19], [4.45, 6.84, 6.49], [6.68, 5.92, 7.76], [4.45, 7.74, 9.08], [6.64, 6.83, 10.34], [4.45, 5.84, 11.58], [6.92, 7.64, 12.96], [4.45, 5.92, 14.3], [6.64, 6.82, 15.54], [4.45, 7.74, 16.8], [6.68, 5.92, 18.11], [4.45, 6.83, 19.38], [6.68, 7.73, 20.68], [4.45, 5.9, 21.97], [6.68, 6.83, 23.26], [11.14, 4.1, 2.61], [8.91, 3.18, 3.9], [11.14, 5.01, 5.18], [8.91, 4.09, 6.48], [11.13, 3.19, 7.76], [8.91, 5.03, 9.03], [11.13, 4.09, 10.31], [8.9, 3.3, 11.59], [11.14, 4.99, 12.95], [8.9, 3.2, 14.3], [11.13, 4.08, 15.56], [8.91, 5.02, 16.84], [11.13, 3.19, 18.11], [8.91, 4.09, 19.39], [11.14, 5.0, 20.69], [8.91, 3.18, 21.97], [11.14, 4.1, 23.26], [11.14, 6.83, 2.61], [8.91, 5.9, 3.9], [11.14, 7.73, 5.19], [8.91, 6.83, 6.47], [11.14, 5.92, 7.76], [8.91, 7.73, 9.04], [11.16, 6.83, 10.34], [8.9, 5.9, 11.54], [10.89, 7.64, 12.97], [8.9, 5.87, 14.31], [11.16, 6.82, 15.54], [8.91, 7.72, 16.83], [11.14, 5.91, 18.11], [8.91, 6.82, 19.4], [11.14, 7.73, 20.68], [8.91, 5.9, 21.97], [11.14, 6.83, 23.26], [-0.01, 0.49, 12.39]], "top_of_the_easiest_route_A": [[2.23, 0.47, 0.0], [0.0, 2.27, 1.36], [0.0, 2.27, 24.51], [6.68, 0.47, 0.0], [4.46, 2.27, 1.36], [4.46, 2.27, 24.51], [6.68, 3.2, 0.0], [4.46, 5.0, 1.36], [4.46, 5.0, 24.51], [6.68, 5.92, 0.0], [4.46, 7.73, 1.36], [4.46, 7.73, 24.51], [11.14, 3.2, 0.0], [8.91, 5.0, 1.36], [8.91, 5.0, 24.51], [11.14, 5.92, 0.0], [8.91, 7.73, 1.36], [8.91, 7.73, 24.51], [2.22, 1.37, 2.62], [-0.01, 0.45, 3.9], [2.22, 2.28, 5.17], [-0.02, 1.37, 6.46], [2.21, 0.42, 7.67], [-0.06, 2.28, 9.01], [-0.08, 0.37, 11.66], [2.26, 2.31, 13.01], [0.03, 0.48, 14.31], [2.25, 1.37, 15.59], [0.02, 2.3, 16.84], [2.24, 0.46, 18.12], [0.01, 1.36, 19.4], [2.24, 2.28, 20.7], [0.01, 0.45, 21.97], [2.23, 1.37, 23.26], [6.68, 1.37, 2.61], [4.45, 0.45, 3.9], [6.67, 2.27, 5.19], [4.44, 1.37, 6.47], [6.67, 0.42, 7.76], [4.5, 2.29, 9.02], [6.66, 1.36, 10.34], [4.54, 0.44, 11.64], [6.69, 2.26, 12.97], [4.48, 0.46, 14.35], [6.7, 1.35, 15.55], [4.47, 2.29, 16.85], [6.7, 0.46, 18.12], [4.47, 1.37, 19.4], [6.69, 2.28, 20.7], [4.46, 0.45, 21.98], [6.69, 1.37, 23.26], [6.68, 4.1, 2.61], [4.45, 3.18, 3.9], [6.67, 5.0, 5.2], [4.43, 4.1, 6.46], [6.67, 3.17, 7.76], [4.44, 4.99, 9.01], [6.7, 4.0, 10.34], [4.46, 3.34, 11.56], [6.7, 4.96, 12.99], [4.48, 3.17, 14.29], [6.7, 4.1, 15.54], [4.47, 5.01, 16.8], [6.7, 3.19, 18.11], [4.47, 4.1, 19.41], [6.69, 5.0, 20.69], [4.46, 3.18, 21.97], [6.69, 4.1, 23.26], [6.68, 6.82, 2.61], [4.46, 5.91, 3.9], [6.67, 7.73, 5.2], [4.42, 6.81, 6.45], [6.66, 5.91, 7.8], [4.36, 7.72, 9.02], [5.96, 6.43, 10.81], [6.76, 7.74, 13.05], [4.47, 5.92, 14.12], [6.69, 6.81, 15.55], [4.47, 7.73, 16.81], [6.7, 5.92, 18.11], [4.47, 6.82, 19.4], [6.69, 7.73, 20.7], [4.46, 5.91, 21.97], [6.69, 6.83, 23.26], [11.14, 4.1, 2.61], [8.9, 3.18, 3.9], [11.12, 4.99, 5.18], [8.9, 4.1, 6.46], [11.11, 3.18, 7.77], [8.85, 5.02, 9.07], [11.14, 4.13, 10.33], [8.92, 3.18, 11.6], [11.15, 4.99, 12.95], [8.93, 3.2, 14.32], [11.18, 4.1, 15.54], [8.93, 5.02, 16.83], [11.16, 3.2, 18.12], [8.93, 4.1, 19.41], [11.15, 5.0, 20.7], [8.92, 3.18, 21.97], [11.14, 4.1, 23.26], [11.13, 6.83, 2.62], [8.9, 5.91, 3.9], [11.12, 7.72, 5.18], [8.9, 6.81, 6.47], [11.11, 5.91, 7.76], [8.93, 7.71, 9.04], [11.16, 6.75, 10.35], [8.87, 5.92, 11.56], [11.12, 7.7, 12.9], [8.95, 5.9, 14.28], [11.18, 6.82, 15.54], [8.93, 7.73, 16.84], [11.16, 5.92, 18.11], [8.92, 6.82, 19.41], [11.15, 7.73, 20.69], [8.92, 5.91, 21.97], [11.14, 6.83, 23.26], [2.23, 1.2, 10.36]]}, "run_times": ["search for forms and paths on the learned potential PET-MAD, 16 runs (119 to 129 atoms): 2 to 5,602 s each on 8 vCPUs (AMD EPYC 9755).", "search for forms and paths on the learned potential PET-MAD, 2 runs (119 to 121 atoms): 1,105 to 6,996 s each on 16 vCPUs (AMD EPYC 9755).", "force constants on the learned potential PET-MAD, from which DFT's optimiser starts, 9 runs (119 to 120 atoms): 31 to 161 s each on 8 vCPUs (AMD EPYC 9755).", "r²SCAN relaxations of forms, paths and saddles in the DFT code, 12 runs (119 to 120 atoms): 11 to 103 s each on one H100.", "r²SCAN single point, with a search for lower electronic states, in the DFT code, 14 runs (119 to 128 atoms): 34 to 84 s each on one H100.", "PBEsol stresses of the perfect crystal, for its lattice, in the DFT code (1 atoms): 5 s on 16 vCPUs (AMD EPYC).", "PBEsol single point, with a search for lower electronic states, in the DFT code, 8 runs (119 to 128 atoms): 20 to 25 s each on one H100.", "RPBE stresses of the perfect crystal, for its lattice, in the DFT code (1 atoms): 4 s on 16 vCPUs (AMD EPYC).", "RPBE single point, with a search for lower electronic states, in the DFT code, 8 runs (119 to 128 atoms): 16 to 24 s each on one H100.", "r²SCAN single point, with a search for lower electronic states, in the DFT code (120 atoms): 39 s on one H200.", "PBEsol single point, with a search for lower electronic states, in the DFT code (120 atoms): 22 s on one H200.", "RPBE single point, with a search for lower electronic states, in the DFT code (120 atoms): 23 s on one H200.", "r²SCAN relaxations of forms, paths and saddles in the DFT code, 5 runs (127 to 128 atoms): 685 to 1,837 s each on 8 vCPUs (AMD EPYC 9755).", "r²SCAN single point, with a search for lower electronic states, in the DFT code (128 atoms): 265 s on 16 vCPUs (AMD EPYC).", "PBEsol single point, with a search for lower electronic states, in the DFT code (128 atoms): 143 s on 16 vCPUs (AMD EPYC).", "RPBE single point, with a search for lower electronic states, in the DFT code (128 atoms): 108 s on 16 vCPUs (AMD EPYC)."]}